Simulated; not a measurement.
{"formula": "AuIrS2", "space_group": "P2/c", "property": "band gap", "method": {"name": "HSE06, without phonons or spin–orbit coupling, but for the values that name the coupling", "program": "dft", "known_error": "In our tests on nine compounds of Pd, Pt or Ir without moments, none an oxide, fluoride or chloride, HSE06 missed the measured gap by 0.3 eV on average, either way."}, "notes": ["In our tests on eight semiconductors of Ru or Ir, HSE06's gaps were 0.3 eV wider than measured on average, and r²SCAN's were the nearer in six.", "The change that spin–orbit coupling makes to the gap is from HSE06 made self-consistent with it.", "Coordinates of k are in the reciprocal axes of the conventional cell."], "structure": {"cell": {"a": 6.782, "b": 3.582, "c": 6.216, "beta": 98.38}, "sites": [["Au", "2a", 0, 0, 0], ["Ir", "2f", 0.5, 0.2491, 0.25], ["S", "4g", 0.3253, 0.2342, 0.5539]], "relaxed_in": "r²SCAN", "starting_structure": "a calculated one from the Alexandria database"}, "values": {"band_gap_eV": 1.28, "gap_type": "direct", "valence_top_at": "zone-boundary point k = (0, 0.5, 0)", "conduction_bottom_at": "zone-boundary point k = (0, 0.5, 0)", "least_direct_gap_eV": 1.28, "band_gap_with_spin_orbit_eV": 1.27, "least_direct_gap_with_spin_orbit_eV": 1.27}, "ground_state": {"method": "r²SCAN", "program": "dft", "energy_above_hull_meV_per_atom": 73, "band_gap_eV": 0.68, "band_gap_with_spin_orbit_eV": 0.67, "magnetic_order": "none"}, "notes_on_the_results": {"notes": ["The remaining notes are on the crystal's structure and ground state.", "The crystal lies 73 meV per atom above another structure of this formula, one from OQMD in space group R-3m."]}, "run_times": {"this_property": ["HSE06 single point with band energies, 2 runs (8 atoms): 9 s (45 k-points, bands at 1 k-point) and 35 s (120 k-points, bands at 4 k-points) on 16 vCPUs (Intel Xeon).", "HSE06+SOC single point with band energies (8 atoms, 45 k-points, bands at 1 k-point): 36 s on 16 vCPUs (AMD EPYC).", "Together these used 21 vCPU-minutes."]}}